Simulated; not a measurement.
{"formula": "Bi2WO6", "space_group": "Pca2_1", "property": "lattice thermal conductivity", "of": {"temperature_K": 300}, "method": {"name": "the phonons' Boltzmann equation with three-phonon, four-phonon and isotope scattering, and wave-like tunnelling between branches, on forces from r²SCAN", "program": "The DFT code, phono3py 4.13 and FourPhonon 1.3, with our own scripts for the force constants", "known_error": "In our test of r²SCAN near 300 K on 44 crystals that are bonded in three dimensions, it lay typically 13% above single crystals' measured values and 50% above polycrystals', and one in ten was off by a factor of 2."}, "notes": ["The conductivity is a mean over directions, for the perfect lattice as it is at 0 K, whether or not that survives to this temperature.", "The force constants were fitted to the forces in 70 randomly displaced supercells, with Born charges found by perturbation theory with r²SCAN.", "The strongest bonds set the cubic forces' share, which says little of a loosely held atom.", "The carriers' medians are weighted by the heat that each mode carries, and that of the free path needn't be the product of the other two. These medians follow whichever modes still carry the heat, so more scattering can raise them.", "The carriers' speed along a direction is only its part that way, and the figures that name no direction are of the mean.", "Branches are counted from the lowest at each wavevector.", "The phonons' mesh has 147 wavevectors, and a listed mode's share of the heat is that of all its equivalent wavevectors together. The modes nearest Γ also stand for the longer waves that the mesh misses, so their shares, and those of the lowest frequencies, depend on the mesh.", "Tunnelling between branches is in the conductivity, and is left out of the shares of the heat and of the medians.", "The grains' walls are taken to scatter every phonon. The values by axis within one grain have the bulk crystal's tunnelling.", "An element's sites are numbered in the order in which the structure lists them.", "Wavevectors q are in the reciprocal axes of the conventional cell.", "The vibrations are calculated without spin–orbit coupling, which can shift them with such heavy atoms."], "structure": {"cell": {"a": 5.48, "b": 16.569, "c": 5.5}, "sites": [["Bi", "4a", 0.0228, 0.0768, 0], ["Bi", "4a", 0.0242, 0.5768, 0.4917], ["W", "4a", -0.0042, 0.7503, 0.0297], ["O", "4a", 0.0701, 0.1422, 0.6092], ["O", "4a", 0.0755, 0.643, 0.0977], ["O", "4a", 0.2149, 0.7694, 0.7952], ["O", "4a", 0.2283, 0.2688, 0.8498], ["O", "4a", 0.2356, 1.0003, 0.2863], ["O", "4a", 0.2352, 0.5005, 0.7766]], "relaxed_in": "r²SCAN", "starting_structure": "a measured one from the Crystallography Open Database"}, "values": {"conductivity_W_per_m_K": 2.0, "conductivity_by_axis_W_per_m_K": {"a": 2.3, "b": 1.1, "c": 2.5}, "isotopically_pure_conductivity_W_per_m_K": 2.0, "conductivity_in_100_nm_grains_W_per_m_K": 1.8, "conductivity_by_axis_within_one_100_nm_grain_W_per_m_K": {"a": 2.1, "b": 1.0, "c": 2.3}, "frequency_below_which_heat_is_carried_in_100_nm_grains_cm-1": {"50%": 92, "90%": 459}, "percent_of_heat_by_the_lowest_three_branches_in_100_nm_grains": 32, "lattice_thermal_diffusivity_mm2_per_s": 0.84, "isochoric_heat_capacity_MJ_per_m3_K": 2.37, "heat_carriers": {"median_free_path_nm": 3.0, "median_speed_km_per_s": 2.0, "median_lifetime_ps": 3.0, "percent_of_heat_capacity_that_carries_half_the_heat": 3.6}, "heat_carriers_along_the_best_direction": {"median_speed_km_per_s": 1.6, "median_lifetime_ps": 1.8, "percent_of_heat_capacity_that_carries_half_the_heat": 3.6}, "heat_carriers_along_the_worst_direction": {"median_speed_km_per_s": 1.6, "median_lifetime_ps": 7.9, "percent_of_heat_capacity_that_carries_half_the_heat": 0.24}, "frequency_below_which_heat_is_carried_cm-1": {"50%": 61, "90%": 428}, "percent_of_heat_by_frequency_cm-1": {"0 to 100": 58, "100 to 200": 13, "200 to 300": 10, "300 to 400": 7, "400 to 500": 3, "500 to 600": 2, "600 to 700": 1, "over 700": 5}, "percent_of_heat_by_branch": {"1": 12, "2": 16, "3": 11, "4": 3, "5": 7, "6": 2, "7 to 108": 50}, "modes_that_carry_the_most_heat": [{"branch": 3, "at": "q = (0, 0, 1/7)", "equivalent_wavevectors": 2, "frequency_cm-1": 35, "speed_km_per_s": 4.0, "lifetime_ps": 12, "percent_of_heat": 3.1}, {"branch": 2, "at": "q = (1/7, 0, 1/7)", "equivalent_wavevectors": 4, "frequency_cm-1": 30, "speed_km_per_s": 2.1, "lifetime_ps": 25, "percent_of_heat": 2.9}, {"branch": 2, "at": "q = (0, 1/3, 1/7)", "equivalent_wavevectors": 4, "frequency_cm-1": 24, "speed_km_per_s": 2.0, "lifetime_ps": 21, "percent_of_heat": 2.4}, {"branch": 2, "at": "q = (1/7, 1/3, 1/7)", "equivalent_wavevectors": 8, "frequency_cm-1": 34, "speed_km_per_s": 2.0, "lifetime_ps": 11, "percent_of_heat": 2.1}, {"branch": 1, "at": "q = (1/7, 1/3, 1/7)", "equivalent_wavevectors": 8, "frequency_cm-1": 29, "speed_km_per_s": 1.9, "lifetime_ps": 12, "percent_of_heat": 2.1}, {"branch": 1, "at": "q = (1/7, 0, 0)", "equivalent_wavevectors": 2, "frequency_cm-1": 23, "speed_km_per_s": 2.4, "lifetime_ps": 21, "percent_of_heat": 2.0}, {"branch": 2, "at": "q = (1/7, 0, 0)", "equivalent_wavevectors": 2, "frequency_cm-1": 23, "speed_km_per_s": 2.4, "lifetime_ps": 20, "percent_of_heat": 1.9}, {"branch": 3, "at": "q = (0, 1/3, 0)", "equivalent_wavevectors": 2, "frequency_cm-1": 22, "speed_km_per_s": 3.0, "lifetime_ps": 17, "percent_of_heat": 1.9}], "heat_capacity_weighted_anharmonic_linewidth_percent_of_frequency": 3.9, "cubic_forces_at_classical_thermal_displacements_percent_of_harmonic": 14, "four_phonon_percent_of_heat_carrying_phonons_scattering": 12, "tunnelling_percent_of_conductivity": 29}, "ground_state": {"method": "r²SCAN", "program": "dft", "energy_above_hull_meV_per_atom": 0, "magnetic_order": "none"}, "notes_on_the_results": {"notes": ["The conductivity would be 10% higher without four-phonon scattering, and 1% lower in the relaxation-time approximation.", "Our own correction for the longest sound waves, which phono3py's mesh samples poorly, gives 9% of the conductivity.", "Tunnelling isn't calculated again for the mean values without four-phonon scattering, with one isotope of each element and in grains, but is held at 0.58 W/(m K).", "By the fitted force constants, the lowest optical mode at Γ is 36 cm⁻¹, moving the atoms mostly along c, with 88% of its kinetic energy on Bi (44% on Bi1 and 44% on Bi2); and the lowest mode of the waves that double the cell, at q = (0, 1/2, 0), is 22 cm⁻¹, moving the atoms mostly along c, with 66% of its kinetic energy on Bi (65% on Bi1), 22% on W and 12% on O. Under 40 cm⁻¹ the fit can be off by tens of cm⁻¹, and can hide a weak instability.", "A separate calculation of its harmonic spectrum, by frozen waves, found no imaginary mode at its own wavevectors.", "The remaining notes are on the crystal's structure and ground state.", "Without spin–orbit coupling, a wide gap in r²SCAN of an oxide of Bi is typically within about 10% of the measured edge of absorption."]}, "run_times": {"this_property": ["Drawing of randomly displaced supercells: 5 s on 4 vCPUs (Intel Xeon).", "r²SCAN single point, 74 runs: from 12 s (108 atoms, 2 k-points) to 58 s (180 atoms, 4 k-points) on 16 vCPUs (AMD EPYC), summing to 34 min.", "r²SCAN DFPT permittivity and Born charges with their ground state (36 atoms, 32 k-points, further k-points of its own for the field's response): 5 s on one H100 GPU.", "phono3py and FourPhonon, phonon Boltzmann transport with three-phonon scattering and randomly sampled four-phonon processes, after a fit of force constants to given forces (36 atoms, 147 three-phonon q-points): 11 min on 16 vCPUs (AMD EPYC).", "Together these used 12 vCPU-hours and 5 s of an H100."]}}